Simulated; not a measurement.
{"formula": "LaS", "space_group": "Fm-3m", "property": "relaxed structure and ground state", "method": {"name": "BEEF-vdW", "program": "VASP 6.6.1", "in_general": "The crystal is relaxed with density functional theory in VASP, a plane-wave PAW code, using BEEF-vdW, a nonlocal van der Waals functional that was trained on molecules, solids and surfaces, with spin. DFT starts from a learned potential's guess (PET-MAD or PET-OMat) where that lies near the starting structure, and from the starting structure too where the guess goes far. A few collinear magnetic orders are tried wherever a moment survives, and the relaxation keeps the starting symmetry unless such an order lowers it. All this is at 0 K, for perfectly ordered crystals, without zero-point energy, spin–orbit coupling or a Hubbard U. VASP gives the energies, forces and stresses, and our own optimiser moves the atoms and the cell, with the stress corrected for the finite cutoff."}, "values": {"volume_Å3_per_atom": 25.78, "density_g_per_cm3": 5.51, "formation_energy_eV_per_atom": -2.184, "band_gap_eV": 0.0, "magnetic_order": "none"}, "structure": {"cell": {"a": 5.908}, "sites": [["La", "4a", 0, 0, 0], ["S", "4b", 0.5, 0.5, 0.5]], "relaxed_in": "BEEF-vdW", "starting_structure": "a measured one from the Crystallography Open Database", "before_relaxation": {"space_group": "Fm-3m", "cell": {"a": 5.854}, "sites": [["La", "4a", 0, 0, 0], ["S", "4b", 0.5, 0.5, 0.5]]}}, "measured": ["Measured at an unlisted temperature: a = 5.854 Å (High Temperature Science 2, 398, 1970; COD 1539531). The relaxed volume is 2.8% larger."], "notes_on_the_results": {"notes": ["Relaxed LaS: space group Fm-3m, 2 atoms in the primitive cell, 25.78 Å³ per atom, 5.51 g/cm³", "Neighbours: La has 6 S at 2.95 Å [LaS₆ octahedron]. S has 6 La at 2.95 Å.", "Formation energy: −2.184 eV per atom, from double hcp La (space group P6_3/mmc) and orthorhombic S₈ (space group Fddd).", "Magnetism: no moments. No lower state came from starting with parallel spins. The first, coarse run had moments, which died in the relaxation.", "Band gap (BEEF-vdW): none, so it is a metal. The density of states at the Fermi level, averaged over about 0.1 eV, is 0.70 per eV per atom."]}, "run_times": {"this_calculation": ["VASP, BEEF-vdW single point, 3 runs (2 atoms, light settings): from 14 s (9×9×9 k-mesh) to 22 s (5×5×5 k-mesh, spin-polarised) on 16 vCPUs (AMD EPYC), summing to 55 s.", "The learned potential PET-OMat, finite-difference Hessian to precondition DFT's relaxation, 3 runs (2 atoms): 8 to 10 s each on 4 vCPUs (AMD EPYC), summing to 27 s.", "VASP, BEEF-vdW relaxation, 3 runs (2 atoms, 3 steps): from 61 s (13×13×13 k-mesh) to 3.1 min (1,024 k-points, spin-polarised) on 16 vCPUs (AMD EPYC), summing to 6.0 min.", "VASP, BEEF-vdW single point with band energies (2 atoms, 1,024 k-points, bands at 96 k-points): 28 s on 16 vCPUs (Intel Xeon).", "Together these used 2.0 vCPU-hours."]}}